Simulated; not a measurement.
{"material": "amorphous Si₆₀Zn₄₀ oxide", "family": "silicate glasses and oxynitrides", "design": {"base": "Zn", "second": "Si", "second_percent": 60, "third": null, "third_percent": 0, "fourth": null, "fourth_percent": 0, "nitrogen": 0}, "nominal_atomic_percent": {"O": 61.54, "Si": 23.08, "Zn": 15.38}, "method": "One cell of this glass, which learned potentials quenched from the melt and DFT then relaxed. One cell's values scatter about the glass's. Springs kept the hot anions from pairing. So fast a quench leaves more disorder than a real glass has, and the composition may really crystallise or unmix. VASP then calculated the cells in r²SCAN+rVV10 at one k-point, without spin. A cell counts as relaxed if no force is over 0.15 eV/Å. A learned potential proposes how the ions follow a strain or a field, and directions in which it slides are pinned. That can leave one cell's modulus a fifth too high. The moduli are Voigt's averages, an upper bound. Neighbours are counted within 1.32 times the cation's usual distance to its three nearest anions, and their means are over the cations. The mean bond length averages each kind of bond's median. The formation energy is from the elements' crystals and molecules, whose runs had their own cutoff and k-meshes, with no correction. The electrons' responses are plain r²SCAN's. The spectrum is of independent electrons on a finer mesh, with the empty bands raised by HSE06's shift. Tauc's line is fitted where α is 30,000 to 200,000 per cm, and no gap is given where it ends well below the cells' lowest transitions. The index is at 633 nm, from ε∞ in a finite field, with that spectrum's dispersion.", "check_against_measurements": {"summary": "Against measurements on dense films and bulk glasses of oxides and oxynitrides, this method's mean error, and its root-mean-square error in a change, were: density 1% low and 5% (45 cases); Young's modulus 18% low and 21% (29 cases); index 1% high and 3% (34 cases); dielectric constant κ 3% low and 37% (76 cases); Tauc gap 13% low and 23% (31 cases, and 1 with no value). Over amorphous materials of all sorts, they were 1% high and 2% for 50 bond lengths, and 1% high and 13% for 53 coordination numbers. No formation energy or thermal conductivity was compared.", "properties": {"density": {"bar": "met", "least_change_taken_as_resolved": "12%"}, "Young's modulus": {"bar": "missed, with an error in a change of 21% (23% among films), against a bar of 11% and 64% for predicting no change", "least_change_taken_as_resolved": "26%"}, "refractive index": {"bar": "missed, with an error in a change of 4.1% among films, against a bar of 3.5% and 19% for predicting no change", "least_change_taken_as_resolved": "7%"}, "dielectric constant κ": {"bar": "missed, with an error in a change of 37% (45% among films), against a bar of 15% and 90% for predicting no change", "least_change_taken_as_resolved": "57%"}, "Tauc gap": {"bar": "missed, with an error in a change of 23%, against a bar of 9% and 39% for predicting no change", "least_change_taken_as_resolved": "26%"}, "mean bond length": {"bar": "missed, with an error in a change of 2.7% among films, against a bar of 2% and 22% for predicting no change", "least_change_taken_as_resolved": "4%"}, "mean coordination number": {"bar": "missed, with an error in a change of 13% (15% among films), against a bar of 10% and 69% for predicting no change", "least_change_taken_as_resolved": "17%"}}}, "atoms_in_the_cell": {"O": 62, "Si": 23, "Zn": 16}, "density_g_per_cm3": 3.357, "youngs_modulus_gpa": 72.463, "mean_coordination": 4.0, "mean_bond_length_angstrom": 1.766, "formation_energy_ev_per_atom": -2.52, "bulk_modulus_gpa": 43.262, "shear_modulus_gpa": 29.677, "failures": [], "structure_from_the_learned_potential": {"cubic_cell_side_angstrom": 11.088, "positions_angstrom": {"O": [[0.991, 4.423, 1.651], [9.209, 7.685, 7.466], [6.526, 3.727, 5.637], [7.254, 2.284, 3.456], [4.046, 9.576, 5.997], [6.462, 3.897, 1.462], [1.162, 9.365, 1.773], [7.648, 8.997, 4.287], [6.663, 9.792, 6.97], [3.442, 10.704, 2.253], [3.01, 1.637, 7.275], [5.722, 8.725, 10.408], [7.689, 1.45, 9.272], [5.274, 2.706, 8.307], [10.487, 8.725, 9.69], [0.075, 5.065, 6.215], [5.258, 6.106, 5.951], [1.08, 9.599, 5.194], [1.146, 1.6, 0.132], [10.387, 9.924, 7.242], [5.765, 10.649, 3.557], [8.298, 4.532, 8.902], [7.503, 1.595, 0.84], [2.467, 10.364, 10.886], [5.311, 7.998, 3.454], [3.455, 1.477, 9.846], [7.133, 1.168, 5.922], [7.73, 10.313, 10.615], [2.63, 7.089, 5.638], [9.002, 2.875, 5.342], [0.874, 7.879, 7.665], [2.467, 3.99, 5.828], [4.498, 8.519, 8.183], [3.988, 6.833, 10.153], [0.75, 2.672, 3.782], [6.917, 9.158, 1.712], [5.179, 1.589, 1.983], [7.86, 6.139, 2.09], [5.563, 6.395, 1.124], [1.164, 6.7, 0.103], [5.968, 5.236, 3.611], [10.402, 7.606, 4.679], [2.186, 5.266, 7.953], [3.562, 8.326, 1.172], [10.316, 2.543, 1.693], [7.911, 5.914, 5.444], [3.857, 1.343, 4.24], [0.683, 0.847, 6.245], [10.626, 5.585, 8.945], [7.983, 7.65, 10.88], [0.767, 2.955, 7.677], [9.807, 11.018, 4.909], [3.182, 5.709, 1.388], [4.922, 0.091, 8.09], [1.186, 6.75, 2.828], [9.266, 5.352, 0.114], [9.889, 7.571, 1.549], [1.239, 0.532, 8.845], [6.24, 6.572, 8.768], [10.082, 4.622, 3.387], [10.323, 3.21, 10.197], [9.752, 0.791, 10.902]], "Si": [[6.6, 2.348, 1.952], [6.373, 9.145, 3.246], [6.41, 5.297, 5.173], [5.192, 7.6, 9.34], [4.202, 1.55, 8.395], [7.436, 2.508, 5.066], [9.691, 4.646, 9.793], [8.147, 0.774, 10.689], [1.583, 5.938, 1.489], [8.752, 6.685, 0.842], [10.676, 2.063, 0.184], [2.082, 0.708, 10.251], [0.013, 3.608, 2.646], [1.421, 1.487, 7.551], [4.074, 6.859, 0.7], [2.683, 9.682, 1.273], [1.31, 4.312, 6.951], [7.084, 8.97, 0.128], [10.487, 8.524, 8.126], [11.008, 10.495, 5.872], [4.524, 0.533, 3.055], [5.057, 9.738, 7.241], [6.411, 5.408, 2.081]], "Zn": [[2.586, 2.583, 4.582], [2.352, 8.8, 6.594], [1.251, 6.366, 9.263], [0.809, 8.59, 3.527], [4.267, 7.708, 4.903], [6.987, 0.486, 7.8], [7.768, 10.596, 5.263], [10.287, 6.495, 3.116], [8.634, 7.763, 5.492], [3.566, 5.55, 6.57], [6.916, 3.306, 8.864], [0.103, 8.417, 0.319], [8.043, 6.504, 8.379], [9.508, 4.74, 5.307], [10.425, 1.769, 4.715], [0.685, 6.866, 5.847]]}}, "structure_relaxed_by_dft": {"cubic_cell_side_angstrom": 10.991, "positions_angstrom": {"O": [[0.918, 4.399, 1.614], [9.103, 7.612, 7.469], [6.426, 3.694, 5.595], [7.237, 2.253, 3.431], [4.059, 9.514, 5.857], [6.487, 3.844, 1.395], [1.141, 9.331, 1.793], [7.598, 8.869, 4.203], [6.661, 9.619, 6.905], [3.421, 10.627, 2.242], [2.981, 1.575, 7.176], [5.629, 8.61, 10.261], [7.687, 1.456, 9.156], [5.242, 2.7, 8.21], [10.356, 8.739, 9.65], [0.078, 5.045, 6.193], [5.219, 6.116, 5.862], [1.093, 9.558, 5.179], [1.171, 1.564, 0.165], [10.222, 9.858, 7.17], [5.762, 10.544, 3.489], [8.247, 4.528, 8.861], [7.459, 1.499, 0.83], [2.458, 10.225, 10.765], [5.263, 7.891, 3.328], [3.445, 1.447, 9.739], [7.024, 1.121, 5.873], [7.638, 10.191, 10.381], [2.595, 7.057, 5.581], [8.904, 2.835, 5.398], [0.873, 7.869, 7.652], [2.453, 3.969, 5.81], [4.387, 8.433, 8.049], [3.838, 6.769, 10.043], [0.749, 2.678, 3.769], [6.894, 9.07, 1.62], [5.136, 1.603, 1.97], [7.783, 6.12, 2.06], [5.509, 6.289, 1.022], [1.155, 6.71, 0.146], [5.895, 5.157, 3.543], [10.282, 7.597, 4.682], [2.227, 5.259, 7.92], [3.533, 8.246, 1.183], [10.199, 2.476, 1.71], [7.841, 5.868, 5.372], [3.864, 1.326, 4.257], [0.606, 0.887, 6.197], [10.642, 5.492, 8.885], [7.914, 7.529, 10.689], [0.785, 2.953, 7.689], [9.702, 10.911, 4.802], [3.135, 5.642, 1.427], [4.928, 0.073, 7.995], [1.133, 6.692, 2.861], [9.27, 5.307, 0.148], [9.771, 7.577, 1.557], [1.214, 0.492, 8.765], [6.085, 6.442, 8.645], [9.929, 4.578, 3.383], [10.211, 3.121, 10.12], [9.707, 0.691, 10.824]], "Si": [[6.584, 2.307, 1.925], [6.341, 9.031, 3.153], [6.343, 5.259, 5.103], [5.053, 7.494, 9.209], [4.189, 1.526, 8.285], [7.349, 2.474, 5.049], [9.665, 4.591, 9.722], [8.11, 0.729, 10.559], [1.537, 5.903, 1.513], [8.698, 6.641, 0.82], [10.593, 1.993, 0.211], [2.079, 0.677, 10.154], [10.965, 3.582, 2.636], [1.393, 1.479, 7.494], [4.004, 6.778, 0.69], [2.662, 9.601, 1.275], [1.31, 4.308, 6.95], [7.012, 8.862, 0.038], [10.373, 8.488, 8.094], [10.877, 10.419, 5.811], [4.508, 0.536, 3.046], [5.043, 9.637, 7.125], [6.36, 5.344, 2.021]], "Zn": [[2.574, 2.556, 4.58], [2.367, 8.753, 6.562], [1.323, 6.373, 9.228], [0.786, 8.539, 3.532], [4.216, 7.662, 4.795], [7.015, 0.411, 7.735], [7.701, 10.505, 5.129], [10.118, 6.466, 3.139], [8.516, 7.724, 5.527], [3.563, 5.525, 6.509], [6.877, 3.291, 8.775], [0.092, 8.425, 0.349], [7.925, 6.479, 8.422], [9.414, 4.695, 5.334], [10.312, 1.777, 4.67], [0.672, 6.842, 5.816]]}}, "run_times": ["melt and quench on the learned potential PET-MAD-S 1.6 (with VASP's single points, to correct its pressure), 6 runs (99 to 101 atoms): 1,530 to 3,517 s each on 16 vCPUs (AMD EPYC, Intel Xeon).", "r²SCAN+rVV10 relaxation in VASP, 6 runs (99 to 101 atoms): 817 to 1,442 s each on 16 vCPUs (AMD EPYC, Intel Xeon).", "r²SCAN response to a field in VASP, 4 runs (99 to 101 atoms): 726 to 1,351 s each on 16 vCPUs (AMD EPYC, Intel Xeon).", "r²SCAN+rVV10 force constants in VASP, 4 runs (99 to 101 atoms): 968 to 1,471 s each on 16 vCPUs (AMD EPYC, Intel Xeon).", "r²SCAN+rVV10 elastic constants in VASP, 6 runs (99 to 101 atoms): 1,432 to 2,009 s each on 16 vCPUs (AMD EPYC, Intel Xeon).", "HSE06 levels in VASP, 4 runs (99 to 101 atoms): 157 to 214 s each on 16 vCPUs (AMD EPYC, Intel Xeon).", "r²SCAN optical spectrum in VASP, 4 runs (99 to 101 atoms): 769 to 1,640 s each on 16 vCPUs (AMD EPYC, Intel Xeon)."]}